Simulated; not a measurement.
{"formula": "Rb5AuO", "space_group": "C2/c", "property": "electric field gradients and quadrupole couplings", "method": {"name": "r²SCAN", "program": "dft", "known_error": "These runs use's own PAW data, which differ from the ground state's."}, "notes": ["The gradients are for atoms at rest. Vzz is the tensor's principal value of largest size. A coupling is the size of eQVzz/h, for the isotope's tabulated quadrupole moment Q (Stone, IAEA, INDC(NDS)-0833, 2021). A site's number counts its element's sites in the structure's order.", "Spin–orbit coupling is left out, which can move the gradients at and beside Au. In our tests it moved some heavy elements' by next to nothing, and Bi's in Bi₂Se₃ by over half."], "caution": "Some of these results are doubtful; see the notes after them.", "structure": {"cell": {"a": 13.914, "b": 9.408, "c": 11.283, "beta": 114.48}, "sites": [["Rb", "4e", 0, 0.0617, 0.25], ["Rb", "8f", 0.0166, 0.2848, 0.9715], ["Rb", "8f", 0.2182, 0.0227, 0.613], ["Au", "4e", 0, 0.4346, 0.25], ["O", "4a", 0, 0, 0]], "relaxed_in": "r²SCAN", "starting_structure": "a calculated one from the Alexandria database"}, "values": {"sites": {"Rb1": {"Vzz_1e21_V_per_m2": -13.8, "asymmetry": 0.27, "isotope": "87Rb", "quadrupole_coupling_size_MHz": 44.5, "highest_NQR_line_MHz": 22.5}, "Rb2": {"Vzz_1e21_V_per_m2": -8.39, "asymmetry": 0.31, "isotope": "87Rb", "quadrupole_coupling_size_MHz": 27.1, "highest_NQR_line_MHz": 13.8}, "Rb3": {"Vzz_1e21_V_per_m2": -10.7, "asymmetry": 0.14, "isotope": "87Rb", "quadrupole_coupling_size_MHz": 34.6, "highest_NQR_line_MHz": 17.4}, "Au": {"Vzz_1e21_V_per_m2": -4.44, "asymmetry": 0.09, "Vzz_axis": "towards a neighbouring Rb", "isotope": "197Au", "quadrupole_coupling_size_MHz": 58.8, "highest_NQR_line_MHz": 29.4}, "O": {"Vzz_1e21_V_per_m2": -0.65, "asymmetry": 0.97, "isotope": "17O", "quadrupole_coupling_size_MHz": 0.401, "highest_NQR_line_MHz": 0.107}}}, "ground_state": {"method": "r²SCAN", "program": "dft", "energy_above_hull_meV_per_atom": 27, "magnetic_order": "none"}, "notes_on_the_results": {"notes": ["At Au, a coarser mesh of k-points changes the gradient by 6%.", "By Löwdin's projections in the DFT code, Au's d orbitals hold 9.96 electrons, and dxy + dx²−y² − (dxz + dyz)/2 − dz² is 0.00, with z along the axis of Vzz. These counts move charge from anions to cations, so they compare only between sites with like neighbours, and to about 0.03 electron. A positive imbalance makes Vzz more positive, but uneven p orbitals, which aren't counted, often outweigh it.", "The gradient at Au is less sure than the known error says. Those of linear gold(I) were 11 to 38% too small, and those of square-planar gold(III) up to 1.9 mm/s off, most of all where the measured one is near zero.", "At Rb1, Rb2, Rb3 and O, a coarser mesh of k-points may change the gradient by up to a quarter, or by 0.04 × 10²¹ V/m² where it is small.", "Where the asymmetry is near 1, Vzz's sign and axis say little."]}, "run_times": {"this_property": ["r²SCAN single point with electric field gradients (14 atoms, 288 k-points): 4.4 min on 4 vCPUs (Intel Xeon).", "r²SCAN single point with electric field gradients on a coarser k-mesh as a check (14 atoms, 144 k-points): 56 s on 4 vCPUs (Intel Xeon).", "r²SCAN single point (14 atoms, 144 k-points): 16 s on 16 vCPUs (AMD EPYC).", "Together these used 26 vCPU-minutes."]}}